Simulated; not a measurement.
{"formula": "NaMnPO4", "space_group": "Pnma", "property": "band gap", "method": {"name": "HSE06, without phonons or spin–orbit coupling", "program": "dft", "known_error": "We have no test on such salts of divalent manganese, and in our tests on ten ionic halides without moments, to which it gave 4 to 6 eV, HSE06 was 1.1 to 2.6 eV narrower than the measured band gap."}, "notes": ["Excitations within a partly filled d shell can absorb light far below this gap.", "Coordinates of k are in the reciprocal axes of the conventional cell.", "The remaining notes are on the crystal's structure and ground state.", "A real form can lie above another if it is made at high pressure or temperature. DFT can also misrank two forms, as r²SCAN puts rutile above anatase, and hcp Co above bcc.", "r²SCAN+U can choose the wrong magnetic order, or give one to a crystal that really has none."], "caution": "The crystal's structure or ground state is in some doubt; see the notes after the results.", "values": {"band_gap_eV": 4.96, "gap_type": "indirect", "valence_top_at": "zone-boundary point k = (0, 0.5, 0)", "conduction_bottom_at": "Γ", "least_direct_gap_eV": 5.07, "least_direct_gap_at": "Γ", "sizes_of_the_largest_moments_within_atomic_spheres_μB": {"Mn": 4.2}}, "measured": ["Measured: band gap 5.18 eV (powder, UV-vis absorption)."], "structure": {"cell": {"a": 9.111, "b": 6.889, "c": 5.096}, "sites": [["Na", "4c", 0.1484, 0.25, 0.4748], ["Mn", "4a", 0, 0, 0], ["P", "4c", 0.3235, 0.25, 0.9731], ["O", "4c", 0.1522, 0.25, 0.9583], ["O", "4c", 0.3789, 0.25, 0.2606], ["O", "8d", 0.1215, 0.5679, 0.3318]], "relaxed_in": "r²SCAN+U (U = 1.7 eV on Mn)", "starting_structure": "a measured one from the Crystallography Open Database"}, "ground_state": {"method": "r²SCAN+U", "program": "dft", "energy_above_hull_meV_per_atom": 9, "band_gap_eV": 3.94, "magnetic_order": "antiferromagnetic"}, "notes_on_the_results": {"notes": ["The remaining notes are on the crystal's structure and ground state.", "The crystal lies 9 meV per atom above another structure of this formula, one from the Materials Project in space group Pnma too but with its atoms arranged differently."]}, "run_times": {"this_property": ["HSE06 single point (28 atoms, 16 k-points, spin-polarised): 2.0 min on 16 vCPUs (AMD EPYC)."]}}